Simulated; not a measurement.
{"formula": "RbNiCl3", "space_group": "P6_3/mmc", "property": "effective masses", "method": {"name": "r²SCAN+U without spin–orbit coupling or phonons, as the bare bands' conductivity masses, averaged over each edge's carriers at 300 K", "program": "The DFT code and BoltzTraP2 26.3.1"}, "notes": ["A carrier's mass is the harmonic mean over directions.", "The distance to the next band is the least at one k-point, among the states within 0.1 eV of the edge.", "The masses are averaged over magnetic domains.", "The moments are held in their order, which a real crystal may have lost at 300 K. Another order, even of nearly the same energy, can halve or double a heavy mass.", "These masses can depend strongly on the U, and with the same U two codes differed by a quarter in one of our tests. Real carriers in such a crystal may hop as small polarons, which are left out.", "The remaining notes are on the crystal's structure and ground state.", "In our tests on five chlorides and bromides, the gap in r²SCAN with a U was up to 1.5 eV too narrow.", "r²SCAN+U can choose the wrong magnetic order, or give one to a crystal that really has none."], "caution": "Some of these results are doubtful; see the notes after them.", "structure": {"cell": {"a": 6.997, "c": 5.928}, "sites": [["Rb", "2c", "1/3", "2/3", 0.25], ["Ni", "2a", 0, 0, 0], ["Cl", "6h", 0.8425, 0.685, 0.25]], "relaxed_in": "r²SCAN+U (U = 2.4 eV on Ni)", "starting_structure": "a measured one from the Crystallography Open Database"}, "values": {"electron_mass_mₑ": 11, "electron_masses_by_direction_mₑ": {"in the ab plane": 8.7, "along c": 31}, "electron_density_of_states_mass_mₑ": 15, "effective_density_of_conduction_states_at_300_K_per_cm3": 1.5e+21, "distance_to_the_next_conduction_band_of_its_spin_eV": 0.0, "hole_mass_mₑ": 4.5, "hole_masses_by_direction_mₑ": {"in the ab plane": 4.1, "along c": 5.5}, "hole_density_of_states_mass_mₑ": 7.2, "effective_density_of_valence_states_at_300_K_per_cm3": 4.9e+20, "distance_to_the_next_valence_band_of_its_spin_eV": 0.0}, "ground_state": {"method": "r²SCAN+U", "program": "dft", "energy_above_hull_meV_per_atom": 0, "magnetic_order": "antiferromagnetic"}, "notes_on_the_results": {"notes": ["Two bands of one spin meet at the conduction bottom.", "The magnetic cell is twice as large as the crystal's primitive cell. That folds the bands, so the next band can be the same one, brought from another wavevector."], "on_the_method": {"known_error": "We have no test on magnets or on bands as narrow as its electrons' and holes', whose masses depend strongly on the functional and the U, and whose real carriers often hop as small polarons."}}, "run_times": {"this_property": ["r²SCAN+U single point with band energies, 6 runs (20 atoms, 126 k-points, spin-polarised): from 18 s (bands at 1 k-point) to 94 s (bands at 320 k-points) on 16 vCPUs (AMD EPYC), summing to 5.5 min.", "BoltzTraP2, band interpolation and Boltzmann transport (20 atoms, 20 bands, 361 irreducible k-points): 9 s on 4 vCPUs (AMD EPYC).", "Together these used 89 vCPU-minutes."]}}